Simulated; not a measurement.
{"formula": "OsSi4As4", "space_group": "P1", "property": "Bader charges", "method": {"name": "r²SCAN, with Bader's analysis of the density", "program": "our DFT code", "known_error": "In our tests on over 100 crystals, our DFT code's and VASP's mean charges of an element differed by 0.01 e in the median, and by about 0.3 e at most, in perchlorates, where our DFT code's match a calculation with all the electrons."}, "notes": ["Sites are numbered by element in the order of the structure's list, and are given only where an element's atoms differ by 0.05 e or more.", "A Bader charge is not an oxidation state: in a salt it's usually smaller, and in an alloy it also counts how the atoms share the space.", "Our own script averages the atoms' charges, and gives any maximum of the density on a bond between two like atoms of a non-metal or metalloid to those atoms.", "The values leave out spin–orbit coupling.", "The remaining notes are on the crystal's structure and ground state.", "The gap in r²SCAN is typically 20 to 30% too narrow, by our tests.", "With spin–orbit coupling a gap in r²SCAN is usually too narrow, so it needn't be nearer the real one than the gap without."], "values": {"mean_charges_e": {"Os": -0.69, "Si": 1.16, "As": -0.99}, "charges_of_unlike_sites_e": {"Si1": 1.28, "Si2": 1.11, "Si3": 1.09, "Si4": 1.16, "As1": -0.95, "As2": -0.88, "As3": -0.85, "As4": -1.27}, "mean_basin_volumes_Å3": {"Os": 21.3, "Si": 13.0, "As": 24.1}}, "structure": {"cell": {"a": 5.151, "b": 5.87, "c": 6.417, "alpha": 85.43, "beta": 68.35, "gamma": 70.55}, "sites": [["Os", "1a", 0, 0, 0], ["Si", "1a", 0.2392, 0.3604, 0.4368], ["Si", "1a", 0.3508, 0.6162, 0.8889], ["Si", "1a", 0.6836, 0.7941, 0.2245], ["Si", "1a", 0.8517, 0.9835, 0.7005], ["As", "1a", 0.1651, 0.0277, 0.3237], ["As", "1a", 0.3441, 0.2405, 0.7655], ["As", "1a", 0.6269, 0.4272, 0.1253], ["As", "1a", 0.7666, 0.6578, 0.5692]], "relaxed_in": "r²SCAN", "starting_structure": "a calculated one from the Alexandria database"}, "ground_state": {"method": "r²SCAN", "program": "our DFT code", "energy_above_hull_meV_per_atom": 36, "magnetic_order": "none"}, "run_times": {"this_property": ["Our DFT code, r²SCAN single point with Bader charges (9 atoms, 245 k-points): 21 s on 16 vCPUs (Intel Xeon)."]}}